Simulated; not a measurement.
{"formula": "KCu2NbS4", "space_group": "Ama2", "property": "lattice thermal conductivity", "of": {"temperature_K": 300}, "method": {"name": "the phonons' Boltzmann equation with three-phonon, four-phonon and isotope scattering, and wave-like tunnelling between branches, on forces from r²SCAN", "program": "The DFT code, phono3py 4.13 and FourPhonon 1.3, with our own scripts for the force constants", "known_error": "In our tests near 300 K, some in PBEsol, crystals that were too anharmonic for this method or had imaginary modes came out at 0.3 to 4 times the measured value."}, "notes": ["The crystal is taken as perfectly ordered, and any mixing of its elements on one kind of site, as in a solid solution, would usually lower the conductivity, and greatly if their masses differ widely.", "An element's sites are numbered in the order in which the structure lists them.", "Wavevectors q are in the reciprocal axes of the conventional cell. After ≡ comes the shortest equivalent one.", "The remaining notes are on the crystal's structure and ground state.", "r²SCAN puts Cu's and Ag's filled d levels too high, so such a compound's gap is typically 0.6 to 1.1 eV too narrow, and can close."], "caution": "Some of these results are doubtful; see the notes after them.", "structure": {"cell": {"a": 7.448, "b": 18.413, "c": 5.502}, "sites": [["K", "4b", 0.25, 0.1787, 0], ["Cu", "4a", 0, 0, 0.272], ["Cu", "4b", 0.25, 0.3957, 0.2525], ["Nb", "4b", 0.25, 0.3887, 0.7524], ["S", "4b", 0.25, 0.2917, 0.4938], ["S", "4b", 0.25, 0.494, 0.5174], ["S", "8c", -0.0007, 0.1053, 0.4992]], "relaxed_in": "r²SCAN", "starting_structure": "a calculated one from the Materials Project"}, "values": {"conductivity_W_per_m_K": null}, "ground_state": {"method": "r²SCAN", "program": "dft", "energy_above_hull_meV_per_atom": 0, "magnetic_order": "none"}, "notes_on_the_results": {"notes": ["The conductivity isn't settled, since at 300 K the calculated widths of its phonons are on average 8.8% of their frequencies, and we trust this perturbation theory only up to 8%. Without four-phonon scattering, whose calculated rates are unsure once they are so high, the mean width would be 3.1%. The fitted force constants give no imaginary phonon.", "The solution itself came to 0.42 W/(m K), as a mean over directions. That and the figures below may be far off, and count as no values. In our tests, crystals that were too anharmonic mostly came out at 0.4 to 0.9 times their measured conductivities, but CuI at 4 times. The force constants were fitted to the forces in 86 randomly displaced supercells, with Born charges found by perturbation theory with r²SCAN.", "By direction, the solution came to 0.33 W/(m K) along a, 0.21 along b and 0.72 along c.", "The heat capacity is 1.60 MJ/(m³ K). In displacements as large as classical thermal motion's, the cubic forces are 18% of the harmonic ones. The strongest bonds set that figure, which says little of a loosely held atom. Over all the modes, most of which carry little heat, the phonons' widths are on average 8.8% of their frequencies, and would be 3.1% without four-phonon scattering. Four-phonon collisions make 35% of the scattering of those that carry the heat.", "Half of the heat is carried by phonons below 45 cm⁻¹, and nine tenths below 176, in a spectrum that reaches 459 and whose widest gap runs from 285 to 408. Half is carried by free paths of over 2.1 nm, in modes that hold 2.5% of the heat capacity. Half is carried by phonons that are faster than 1.5 km/s, and half by those that live longer than 1.5 ps. These medians follow whichever modes still carry the heat, so more scattering can raise them. Those figures are of the mean over directions. In the worst one, half of the heat is carried by modes that hold 0.07% of the heat capacity, and the carriers' velocities have a median component that way of 1.2 km/s, and their lifetimes a median of 6.5 ps. In the best, those are 2.7%, 1.4 km/s and 1.3 ps.", "By frequency, in steps of 20 cm⁻¹ from zero, the shares of the heat are 14, 33, 8, 9, 7, 7, 2, 4, 8 and 4%, with 4% above 200. By branch, counted from the lowest at each wavevector, the first 6 carry 14, 25, 11, 2, 2 and 1%, and the other 42 together 45%.", "These are the 8 modes with the largest shares of the heat on this mesh of 462 wavevectors, each with its number of equivalent wavevectors, its frequency, speed and lifetime, and their joint share: branch 3 at q = (0, 1/3, 0), ×2, 18 cm⁻¹, 2.9 km/s, 9.6 ps, 2.5%; branch 2 at q = (1/7, 1/3, 1/11), ×8, 24 cm⁻¹, 2.0 km/s, 6.5 ps, 2.5%; branch 2 at q = (1/7, 0, 1/11), ×4, 21 cm⁻¹, 2.3 km/s, 6.8 ps, 2.0%; branch 2 at q = (0, 1/3, 1/11), ×4, 19 cm⁻¹, 2.2 km/s, 7.4 ps, 1.9%; branch 2 at q = (0, 2/3, 1/11), ×4, 28 cm⁻¹, 2.7 km/s, 4.2 ps, 1.3%; branch 1 at q = (1/7, 0, 0), ×2, 10 cm⁻¹, 1.6 km/s, 13 ps, 1.2%; branch 2 at q = (0, 1/3, 0), ×2, 8 cm⁻¹, 1.2 km/s, 23 ps, 1.1%; branch 3 at q = (1/7, 1/3, 0), ×4, 25 cm⁻¹, 2.4 km/s, 3.5 ps, 1.1%. The modes nearest Γ also stand for the longer waves that the mesh misses, so their shares, and those of the lowest frequencies, depend on the mesh. The four-phonon rates are sampled at random, so the lifetime and share of a mode that is scattered mostly that way can be far off.", "It would be 93% higher without four-phonon scattering, 1% higher with one isotope of each element, and 1% lower by relaxation times, which treat every collision as resisting the flow. The rise without four-phonon scattering is more than those collisions' share suggests, partly since it rests on modes with little other scattering, which are sampled coarsely. Tunnelling between modes gives 34% of it, or 0.14 W/(m K), which is left out of the shares of the heat above. Our own correction for the longest sound waves, which phono3py's mesh samples poorly, gives 6% of the conductivity. In grains of 100 nm, whose walls scatter every phonon, it is 0.41 W/(m K), or 98% as much. That includes 0.14 W/(m K) of tunnelling, which was calculated again with the walls' scattering added to the modes' widths. Of the heat in those grains, tunnelling aside, half is carried below 53 cm⁻¹ and nine tenths below 177, and the lowest three branches carry 48%. With tunnelling, the conductivity within such a grain is 0.32 W/(m K) along a, 0.20 along b and 0.71 along c. Tunnelling isn't calculated again for the mean values without four-phonon scattering and with one isotope of each element, but is held at 0.14 W/(m K).", "By the fitted force constants, the lowest optical mode at Γ is 41 cm⁻¹, with 48% of its kinetic energy on K, 33% on S (21% on S1 and 12% on S3) and 16% on Cu (14% on Cu1); and the lowest mode of the waves that double the cell, at the zone-boundary point q = (0, 0, 1) ≡ (0, 1, 0), is 15 cm⁻¹, moving the atoms mostly along c, with 38% of its kinetic energy on Cu (19% on Cu1 and 18% on Cu2), 36% on S (18% on S3) and 26% on Nb. Under 40 cm⁻¹ the fit can be off by tens of cm⁻¹, and can hide a weak instability. A mode can be low because its atoms are heavy, so these shares needn't show which atom is held most loosely.", "At 300 K its phonons are strongly damped. Heat then also shifts their frequencies, which is left out, and can change the value by a third or more.", "A separate calculation of its harmonic spectrum, by frozen waves, found no imaginary mode at its own wavevectors."]}, "run_times": {"this_property": ["Drawing of randomly displaced supercells: 2 s on 4 vCPUs (Intel Xeon).", "r²SCAN single point, 90 runs: from 9 s (80 atoms, 3 k-points) to 41 s (80 atoms, 9 k-points) on 16 vCPUs (AMD EPYC), summing to 27 min.", "r²SCAN DFPT permittivity and Born charges with their ground state (16 atoms, 48 k-points, further k-points of its own for the field's response): 52 s on 4 vCPUs (AMD EPYC 9R45).", "phono3py and FourPhonon, phonon Boltzmann transport with three-phonon scattering and randomly sampled four-phonon processes, after a fit of force constants to given forces (16 atoms, 462 three-phonon q-points): 3.4 min on 16 vCPUs (Intel Xeon).", "Together these used 8.1 vCPU-hours."]}}